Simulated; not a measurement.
{"formula": "La2RhAuZn", "space_group": "P2_1/m", "property": "relaxed structure and formation energy", "method": {"name": "r²SCAN", "program": "dft", "known_error": "On alloys and other crystals with few anions or none in our tests, it missed measured formation enthalpies by 0.05 eV per atom and volumes by 1.5% on average. Its competing phases and elements may have used any of our builds. Put on one zero, their energies agreed within 0.13 meV per atom in nine of ten, but about one magnetic run in fifty ended in another state."}, "notes": ["A learned potential took the relaxation's first steps, and DFT finished it. No distortion of lower symmetry was looked for, except any that an order of spins or orbitals brings, so the crystal may be unstable against one.", "The values with spin–orbit coupling rest on a further run, with no atom moved. All the others leave it out.", "The hull is built from a list of measured and predicted phases of these elements, in the same method. Most of those were relaxed by a learned potential and then loosely by DFT, which in a few left the potential's cell as it was.", "In our tests the cohesive energies of 22 transition metals missed by 0.4 eV per atom on average, and a compound carries its elements' errors in proportion.", "The states at the Fermi level are averaged over about 0.1 eV.", "A label such as La1 counts that element's sites, in the structure's order.", "The formation energy is relative to double hcp La, fcc Rh, fcc Au and hcp Zn.", "Our list of phases has no other structure of this formula, so none was compared."], "structure": {"cell": {"a": 7.785, "b": 4.226, "c": 7.738, "beta": 109.22}, "sites": [["La", "2e", 0.0412, 0.25, 0.2203], ["La", "2e", 0.6397, 0.25, 0.3652], ["Rh", "2e", 0.1081, 0.25, 0.6267], ["Au", "2e", 0.6672, 0.25, 0.8271], ["Zn", "2e", 0.3368, 0.25, 0.9509]], "relaxed_in": "r²SCAN", "before_relaxation": {"source": "a calculated one from the Alexandria database", "space_group": "P2_1/m", "cell": {"a": 7.784, "b": 4.254, "c": 7.837, "beta": 110.05}, "sites": [["La", "2e", 0.0358, 0.25, 0.2181], ["La", "2e", 0.6385, 0.25, 0.3688], ["Rh", "2e", 0.1082, 0.25, 0.6226], ["Au", "2e", 0.6717, 0.25, 0.8221], ["Zn", "2e", 0.3405, 0.25, 0.9498]]}}, "values": {"formation_energy_eV_per_atom": -0.736, "energy_above_hull_meV_per_atom": 46, "cohesive_energy_eV_per_atom": 4.38, "band_gap_eV": 0.0, "states_at_fermi_level_per_eV_per_atom": 0.59, "unenhanced_sommerfeld_coefficient_mJ_per_K2_per_mol_of_atoms": 1.39, "density_g_per_cm3": 8.89, "volume_Å3_per_atom": 24.04, "magnetic_order": "none", "formation_energy_with_spin_orbit_eV_per_atom": -0.745, "band_gap_with_spin_orbit_eV": 0.0, "states_at_fermi_level_with_spin_orbit_per_eV_per_atom": 0.58, "dimensions_of_bonding": 3, "is_polar": false, "nearest_neighbours_Å": {"Rh–Zn": 2.55, "Au–Zn": 2.73, "La–Rh": 2.85}, "neighbours": {"La1": "3 Rh (2 at 2.85 and 1 at 3.01 Å), 3 Au (2 at 3.21 and 1 at 3.45 Å), 3 Zn (2 at 3.51 and 1 at 3.58 Å) and 5 La (1 at 3.65, 2 at 3.88 and 2 at 3.96 Å)", "La2": "3 Rh (2 at 2.87 and 1 at 3.54 Å), 3 Au (2 at 3.17 and 1 at 3.51 Å), 3 Zn (2 at 3.28 and 1 at 3.30 Å) and 5 La (1 at 3.65, 2 at 3.96 and 2 at 4.07 Å)", "Rh": "1 Zn at 2.55 Å, 6 La (5 at 2.85 to 3.01 and 1 at 3.54 Å) and 2 Rh at 3.00 Å", "Au": "3 Zn (2 at 2.73 and 1 at 3.03 Å) and 6 La at 3.17 to 3.51 Å", "Zn": "1 Rh at 2.55 Å, 3 Au (2 at 2.73 and 1 at 3.03 Å), 2 Zn at 3.20 Å and 6 La at 3.28 to 3.58 Å [distorted cuboctahedron]"}, "lowest_mixture_of_other_formulas": [{"formula": "LaRhZn", "space_group": "Pnma", "share_of_atoms": 0.6, "formation_energy_eV_per_atom": -0.704, "structure_is_from": "the Materials Project"}, {"formula": "LaAu", "space_group": "Cmcm", "share_of_atoms": 0.4, "formation_energy_eV_per_atom": -0.9, "structure_is_from": "the Materials Project"}], "energy_above_that_mixture_meV_per_atom": 46}, "notes_on_the_results": {"notes": ["No lower state came from starting with parallel or opposed spins."]}, "run_times": {"relaxation_and_ground_state": ["The learned potential PET-MAD, first guess at the structure, which DFT may not use (10 atoms): 9 s on 4 vCPUs (AMD EPYC).", "r²SCAN single point, 4 runs (10 atoms): from 12 s (140 k-points, light settings) to 21 s (48 k-points, spin-polarised) on 4 vCPUs (AMD EPYC), summing to 63 s.", "r²SCAN single point, 9 runs: from 10 s (10 atoms, 140 k-points, spin-polarised, light settings) to 29 s (20 atoms, 72 k-points, spin-polarised, light settings) on 16 vCPUs (AMD EPYC), summing to 2.3 min.", "r²SCAN relaxation (10 atoms, 168 k-points, 8 steps): 20 s on 16 vCPUs (AMD EPYC).", "r²SCAN single point with band energies (10 atoms, 200 k-points, bands at 281 k-points): 21 s on 16 vCPUs (AMD EPYC).", "r²SCAN single point with density of states (10 atoms, 80 k-points, 640-point k-mesh for the density of states): 17 s on 16 vCPUs (AMD EPYC).", "r²SCAN+SOC single point with density of states (10 atoms, 80 k-points, 640-point k-mesh for the density of states): 64 s on 16 vCPUs (AMD EPYC).", "Together these used 74 vCPU-minutes."]}}